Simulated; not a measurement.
{"material": "amorphous Ge₃₁Se₆₃Te₆", "nominal_atomic_percent": {"Ge": 31.0, "Se": 63.0, "Te": 6.0}, "how_its_cells_were_made": "A learned potential (a NEP) cooled 6 melts of about 100 atoms (starting temperature 1200 K) at 0.7 K/ps, under 0.3 GPa, and another, PET-MAD, annealed them. VASP, in r²SCAN+rVV10 without spin, then relaxed each glass's atoms and volume at 0 K. The melts were cooled under a load, which was chosen to bring six trial glasses near their measured densities. So fast a quench leaves more disorder than a real glass has, and the composition may really crystallise or unmix.", "cell": "Number 5 of 6. One cell's values scatter about the glass's.", "atoms_in_the_cell": {"Ge": 31, "Se": 63, "Te": 6}, "structure": {"method": "A learned potential's quench, last relaxed in r²SCAN+rVV10 by our DFT code.", "cubic_cell_side_angstrom": 14.86, "positions_angstrom": {"Ge": [[2.6, 6.45, 5.36], [13.49, 8.89, 4.57], [8.81, 1.17, 10.42], [6.57, 1.69, 13.2], [4.5, 10.92, 14.34], [14.41, 3.34, 10.33], [13.01, 11.77, 3.82], [3.49, 1.15, 1.66], [1.9, 9.92, 5.74], [9.88, 7.71, 0.23], [5.0, 11.16, 7.22], [7.19, 4.31, 9.11], [10.44, 8.47, 9.44], [1.74, 3.89, 7.55], [14.48, 2.41, 2.25], [13.03, 2.96, 7.62], [7.8, 8.54, 11.99], [4.93, 4.11, 11.97], [0.9, 10.51, 13.83], [4.02, 3.45, 4.66], [6.44, 13.8, 0.79], [13.84, 12.4, 12.28], [9.87, 5.23, 7.86], [14.37, 2.65, 14.02], [7.38, 13.84, 4.33], [2.44, 3.76, 14.44], [10.44, 13.8, 4.0], [8.12, 10.88, 14.73], [11.59, 6.24, 2.86], [11.78, 0.58, 10.77], [7.73, 10.3, 8.45]], "Se": [[13.08, 1.36, 0.62], [12.92, 14.59, 12.67], [12.97, 3.2, 3.91], [1.31, 11.95, 11.95], [13.63, 11.39, 14.42], [3.22, 9.63, 7.69], [3.82, 2.94, 7.0], [1.26, 6.22, 7.33], [0.12, 2.5, 6.38], [7.68, 5.12, 6.94], [6.81, 9.87, 6.32], [4.5, 1.76, 12.02], [6.57, 1.31, 0.67], [9.16, 5.1, 10.18], [10.58, 2.57, 11.2], [0.27, 4.39, 0.69], [5.52, 13.23, 2.9], [13.65, 1.18, 9.32], [1.6, 1.76, 13.38], [7.08, 4.02, 13.01], [9.99, 9.94, 0.92], [14.64, 9.24, 6.63], [1.84, 3.34, 9.92], [2.0, 12.0, 4.77], [0.71, 8.21, 13.13], [8.92, 12.03, 4.36], [7.93, 0.02, 12.27], [10.97, 7.21, 7.31], [8.17, 10.83, 12.35], [1.36, 1.25, 3.16], [10.15, 14.24, 9.55], [6.08, 11.79, 9.26], [7.12, 1.94, 8.97], [9.54, 7.18, 3.6], [3.13, 5.41, 12.87], [12.35, 11.67, 10.59], [4.05, 3.56, 1.15], [12.14, 7.11, 0.7], [5.1, 5.15, 9.84], [5.61, 5.17, 4.21], [8.89, 0.67, 3.53], [7.6, 8.16, 9.61], [13.25, 4.9, 8.98], [11.93, 13.18, 2.25], [14.44, 10.18, 2.79], [2.47, 10.69, 0.75], [9.51, 7.07, 12.84], [11.17, 3.9, 2.59], [13.44, 6.53, 4.32], [4.9, 6.51, 6.0], [8.65, 13.11, 0.37], [2.25, 8.33, 3.99], [6.65, 14.39, 6.47], [4.9, 13.23, 13.92], [14.14, 13.16, 5.39], [11.52, 10.17, 4.84], [5.8, 7.68, 12.94], [4.71, 1.39, 3.81], [6.16, 10.02, 0.9], [13.35, 3.91, 12.33], [8.48, 6.39, 1.66], [2.01, 4.57, 4.05], [10.02, 10.7, 8.36]], "Te": [[4.24, 13.32, 5.99], [11.86, 14.22, 6.15], [13.21, 8.08, 12.24], [4.32, 9.54, 12.11], [10.64, 2.95, 6.75], [13.44, 9.48, 9.88]]}}, "density": {"method": "The volume that VASP's r²SCAN+rVV10 gave after the learned potential's quench.", "known_error": "It was about 4% under the measured density in 32 chalcogenide glasses and films.", "g_per_cm3": 4.04}, "thermal_conductivity": {"method": "Calculated by the harmonic theory of Allen and Feldman, in r²SCAN+rVV10 without spin, by our plane-wave PAW DFT code. That relaxed the cell's atoms again at its volume, to 0.003 eV/Å, and found its force constants by perturbation theory, at 300 eV and Γ. They were interpolated to 4×4×4 wavevectors, with the long-ranged forces of the Born charges. A mode's diffusivity sums its couplings to the others by the heat flux, and we gave that sum's delta function a Gaussian's standard deviation of 0.4 meV, which is four spacings of the lower half of the modes. The modes have Bose–Einstein statistics, and the structure is frozen at every temperature. Anharmonicity, the long free paths of sound waves, any electrons' heat and a film's interfaces are left out.", "known_error": "It usually reads low, and it failed its check on changes. For about 35 chalcogenide glasses and films at room temperature, it gave a median of about 0.75 of the measured value, and 0.6 to 1.15 for eight in ten. Most bulk selenides read about 0.7, as did Ge₂Sb₂Te₅, the best-measured film, while one laboratory's films and two Te-rich glasses mostly read high. It followed the changes among bulk Ge–Ga–Se glasses, but among like tellurides it did worse than assuming none. Other temperatures are unchecked, and many such glasses soften or crystallise below 600 K.", "at_300_k_w_per_m_k": 0.122, "along_x_y_and_z_at_300_k_w_per_m_k": [0.167, 0.0875, 0.113], "by_temperature_w_per_m_k": {"100 K": 0.108, "150 K": 0.116, "200 K": 0.119, "250 K": 0.121, "300 K": 0.122, "400 K": 0.124, "500 K": 0.124, "600 K": 0.125}}, "dielectric_response": {"method": "Perturbation theory in r²SCAN+rVV10 by our DFT code, on one shifted k-point, with the ions' part from the harmonic modes at Γ. One soft mode can dominate that part in a cell.", "known_error": "These weren't checked against measurements, and defect levels in a quenched cell's gap can inflate them. In 99 chalcogenide cells the electronic constant was a median 6% above that of a method in VASP, and the static one 9%.", "electronic_dielectric_constant": 6.15, "static_dielectric_constant": 8.98, "mean_born_charges_e": {"Ge": 2.32, "Se": -1.14, "Te": 0.04}}, "run_times": ["r²SCAN+rVV10 relaxation, perturbation theory with a field and Allen–Feldman sums in our DFT code (100 atoms): 1,205 s on 16 vCPUs (AMD EPYC)."]}